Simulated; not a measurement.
{"material": "amorphous SiO₂/largely crystalline HfO₂ with an oxide layer of 50% In and 50% U", "family": "dipole layers between amorphous silica and largely crystalline hafnia", "design": {"dopant": "U", "codopant": "In", "share": 50}, "added_cations_1e14_per_cm2": {"In": 3.63, "U": 3.63}, "method": "Learned potentials made this structure. NEP89 quenched the two films, and PET-MAD relaxed them, and then, with every mass set to 25 u, melted the middle of the stack at 5000 K, held it at 3200 K for 4.5 ps, cooled it to 1400 K in 9 ps and then to 100 K, and relaxed it. r²SCAN at 500 eV (PAW, Γ point, dipole correction) then relaxed it for up to 12 steps, towards 0.12 eV/Å. Atoms tagged 0 stayed where the potentials put them, and those tagged 2 moved as one body. The undoped stacks' and crystalline oxides' values were calculated beforehand in the DFT code, with the same PAW files. A threshold shift is the vacuum step of a blank, which is the same stack with a layer of HfO₂, less this stack's.", "check_against_measurements": "This method missed its check: for six elements, differences between mean shifts were 0.32 V off, where 0.25 was allowed and predicting no change gives 0.44. That supports a large change's direction, and not its size. The other quantities are unchecked. No measured shift was compared for In. No measured shift was compared for U.", "limits": "There is no silicon channel, gate metal or fixed charge, and the layer was put at the interface by hand. The potentials have no explicit long-range electrostatics. PET-MAD's energies favour large dipoles more than r²SCAN's do, so it probably exaggerates differences between layers. The slab's free faces can set its gap. The melt's height is fixed by an assumed volume for each oxide, which the added thickness mostly repeats.", "note": "This is one small glass. Its step scatters from glass to glass by 0.6 to 1.2 V, depending on the layer, so only the mean of many is a prediction. A state's shares are as the DFT code divides it among the atoms, and another division would give other shares.", "zero_of_the_shifts": "The blank only adds HfO₂ to HfO₂, which should shift nothing, yet its vacuum step lies 0.26 ± 0.05 V from that of the stack with no layer, for an unknown cause. So the zero of these shifts is unsure by about that much, and those from the blank were mostly more negative than the measured ones. This layer's mean shift is negative from the blank and positive from the stack with no layer, so the calculation doesn't show which way it moves a threshold.", "threshold_shift_of_all_cells_V": {"mean": -0.14, "standard_error": 0.062, "cells": 125, "mean_from_the_stack_with_no_layer": 0.115}, "r2SCAN": {"vacuum_step_hafnia_less_silica_eV": -1.037, "slab_gap_eV": 2.17, "highest_filled_state_shares": {"O": 0.87, "Si": 0.0, "Hf": 0.01, "U": 0.09, "In": 0.03}, "lowest_empty_state_shares": {"O": 0.09, "Si": 0.0, "Hf": 0.0, "U": 0.91, "In": 0.0}, "threshold_shift_V": -0.134, "largest_force_left_eV_per_angstrom": 0.111, "dopants": {"In": {"effective_coordination_number": 4.92, "oxygen_bond_angstrom": 2.125, "share_of_its_oxygens_on_Si": 0.0, "share_of_its_oxygens_on_Hf": 0.5}, "U": {"effective_coordination_number": 3.8, "oxygen_bond_angstrom": 1.969, "share_of_its_oxygens_on_Si": 0.0, "share_of_its_oxygens_on_Hf": 0.13}}, "Si_O_Si_bridges": 48, "oxygens_on_one_Si": 0, "O_O_bonds": 0}, "structure_from_the_learned_potentials": {"cell_angstrom": [10.5, 10.5, 30.0], "elements": "O O O O O Si Si O O O O O O O Si O O Si O O O Si Si Si Si O O Si O O O Si O Si O O O O O O O Si O O O Si O Si O O Si Si O O Si O Si O O Si Si O O O Si O Si O O Si O Si Hf Hf Hf Hf Hf O O O O Hf O O Hf O Hf Hf Hf O O O O Hf O Hf O O O O O O O O O O O O O O O Hf Hf O Hf O Hf O O O Hf O Hf O O O O Hf O Hf O Hf Hf Hf O O O O O O O O O Hf U O O U In O O In U O O In O O O O O O O O O O U O In O", "tags": "11101111001111100001111010001011000001101101100001000001001011000110000121212121212221212211122211122221221121121221221211112211111121221221221111111111111111111111111111", "positions_angstrom": [[2.872, 8.609, 12.723], [2.328, 7.5, 10.405], [2.163, 4.607, 10.118], [6.349, 4.383, 5.844], [7.07, 8.948, 9.435], [3.086, 7.256, 11.818], [1.83, 4.513, 11.702], [4.683, 7.175, 11.544], [3.03, 7.819, 6.196], [0.044, 4.913, 8.574], [10.352, 0.295, 10.024], [8.014, 3.536, 12.189], [8.587, 9.91, 11.717], [6.113, 5.099, 11.595], [2.407, 10.061, 12.105], [4.617, 9.996, 6.365], [5.6, 1.878, 5.85], [1.66, 4.864, 8.631], [2.139, 3.711, 7.598], [2.393, 5.891, 12.405], [7.362, 7.512, 11.552], [6.504, 3.54, 11.576], [2.456, 8.816, 9.472], [7.954, 4.515, 6.108], [6.102, 6.587, 11.024], [3.749, 8.804, 8.545], [10.024, 2.492, 7.53], [2.183, 3.877, 5.978], [6.489, 2.922, 10.061], [4.959, 3.397, 7.924], [0.812, 10.194, 12.415], [9.485, 3.223, 11.568], [3.728, 3.622, 5.548], [8.817, 10.15, 6.244], [9.662, 0.844, 5.513], [1.021, 2.878, 5.382], [1.15, 9.013, 8.543], [5.312, 2.752, 12.377], [6.259, 6.512, 9.401], [2.187, 6.271, 8.036], [0.224, 4.246, 11.935], [3.873, 2.201, 11.819], [5.723, 0.973, 8.323], [9.503, 8.348, 9.927], [2.611, 10.047, 10.496], [6.803, 7.678, 8.395], [1.872, 5.429, 5.569], [10.202, 9.527, 9.027], [5.679, 7.827, 7.226], [0.196, 3.433, 16.597], [5.149, 3.364, 6.296], [10.038, 2.383, 5.902], [9.385, 9.998, 7.746], [8.171, 4.303, 7.724], [5.798, 0.552, 6.741], [4.064, 2.081, 10.184], [9.48, 3.697, 8.472], [8.848, 3.365, 5.362], [9.854, 1.766, 12.13], [4.233, 8.568, 7.031], [8.103, 8.701, 10.714], [9.274, 3.171, 9.965], [7.244, 10.468, 6.361], [8.555, 5.945, 5.592], [9.135, 7.288, 6.311], [2.703, 3.26, 12.216], [5.291, 2.333, 9.124], [8.223, 7.359, 7.67], [0.26, 7.228, 6.489], [1.817, 6.752, 6.524], [8.934, 8.699, 5.51], [10.009, 0.26, 11.616], [0.908, 1.312, 24.202], [5.219, 4.801, 20.462], [3.502, 3.062, 23.117], [10.462, 8.33, 20.523], [8.751, 6.562, 23.094], [3.768, 3.081, 20.985], [2.386, 4.811, 22.821], [3.318, 4.361, 16.001], [7.631, 4.813, 22.809], [2.562, 3.096, 19.39], [4.873, 3.066, 24.59], [7.315, 10.056, 24.627], [6.167, 1.311, 24.213], [9.032, 10.062, 20.969], [3.503, 6.564, 23.114], [7.792, 2.967, 19.153], [8.749, 10.062, 23.093], [2.06, 3.06, 24.638], [0.031, 10.085, 17.191], [9.097, 4.857, 18.856], [3.787, 10.085, 20.915], [6.168, 4.812, 24.21], [10.117, 3.062, 24.569], [0.912, 4.81, 24.204], [1.037, 10.149, 20.734], [3.849, 1.429, 18.936], [6.639, 1.241, 19.007], [4.912, 1.318, 22.631], [4.913, 8.312, 22.63], [7.316, 6.562, 24.625], [2.058, 6.562, 24.63], [1.398, 4.784, 18.822], [7.632, 8.312, 22.806], [10.16, 1.316, 22.612], [9.202, 1.281, 18.998], [9.022, 3.087, 20.89], [10.16, 8.316, 22.614], [6.285, 3.085, 20.657], [3.373, 0.81, 12.537], [6.169, 8.31, 24.209], [7.806, 6.61, 19.211], [7.316, 3.063, 24.627], [0.912, 8.313, 24.201], [6.905, 4.688, 15.613], [3.501, 10.065, 23.113], [4.872, 10.065, 24.585], [6.571, 4.796, 18.698], [2.057, 10.063, 24.634], [2.528, 10.056, 19.273], [9.005, 6.528, 20.918], [5.215, 1.298, 20.494], [3.952, 8.258, 19.023], [10.118, 6.563, 24.568], [4.872, 6.564, 24.59], [1.351, 1.44, 18.86], [5.254, 8.285, 20.542], [1.432, 8.332, 19.128], [2.515, 6.603, 19.265], [6.308, 10.054, 20.807], [10.388, 4.822, 20.45], [8.749, 3.063, 23.094], [10.456, 1.349, 20.541], [2.384, 1.314, 22.819], [10.16, 4.81, 22.616], [8.145, 2.744, 17.178], [2.387, 8.316, 22.82], [4.91, 4.817, 22.631], [1.02, 6.499, 20.709], [10.116, 10.068, 24.567], [7.631, 1.312, 22.815], [6.333, 6.493, 20.677], [7.788, 10.03, 19.326], [0.048, 1.422, 16.837], [9.164, 8.296, 19.001], [8.085, 6.892, 17.088], [9.372, 8.07, 16.137], [8.79, 4.595, 16.525], [2.862, 9.884, 17.29], [5.17, 6.56, 16.533], [3.824, 1.053, 16.548], [5.216, 4.588, 16.615], [5.247, 10.005, 16.068], [3.794, 6.5, 20.931], [4.094, 8.296, 16.841], [1.902, 1.57, 16.018], [6.641, 1.12, 14.073], [0.212, 8.563, 15.056], [2.515, 6.811, 17.226], [5.252, 2.561, 16.548], [7.971, 8.895, 14.963], [9.212, 1.054, 15.281], [1.072, 3.116, 20.761], [7.899, 10.084, 17.212], [10.202, 5.97, 15.874], [7.21, 0.399, 15.603], [3.932, 4.674, 18.861], [1.494, 5.168, 16.503], [6.642, 8.33, 19.016]]}, "structure_after_r2SCAN": {"cell_angstrom": [10.5, 10.5, 30.0], "elements": "O O O O O Si Si O O O O O O O Si O O Si O O O Si Si Si Si O O Si O O O Si O Si O O O O O O O Si O O O Si O Si O O Si Si O O Si O Si O O Si Si O O O Si O Si O O Si O Si Hf Hf Hf Hf Hf O O O O Hf O O Hf O Hf Hf Hf O O O O Hf O Hf O O O O O O O O O O O O O O O Hf Hf O Hf O Hf O O O Hf O Hf O O O O Hf O Hf O Hf Hf Hf O O O O O O O O O Hf U O O U In O O In U O O In O O O O O O O O O O U O In O", "tags": "11101111001111100001111010001011000001101101100001000001001011000110000121212121212221212211122211122221221121121221221211112211111121221221221111111111111111111111111111", "positions_angstrom": [[2.894, 8.601, 12.723], [2.335, 7.505, 10.406], [2.187, 4.598, 10.109], [6.349, 4.383, 5.844], [7.068, 8.948, 9.419], [3.105, 7.254, 11.806], [1.854, 4.512, 11.687], [4.698, 7.164, 11.532], [3.03, 7.819, 6.196], [0.044, 4.913, 8.574], [10.362, 0.292, 10.027], [8.037, 3.528, 12.171], [8.596, 9.888, 11.664], [6.099, 5.068, 11.586], [2.411, 10.048, 12.109], [4.617, 9.996, 6.365], [5.6, 1.878, 5.85], [1.66, 4.864, 8.631], [2.139, 3.711, 7.598], [2.432, 5.878, 12.392], [7.389, 7.464, 11.491], [6.518, 3.518, 11.585], [2.455, 8.82, 9.471], [7.954, 4.515, 6.108], [6.108, 6.562, 11.008], [3.749, 8.804, 8.545], [10.024, 2.492, 7.53], [2.183, 3.877, 5.978], [6.489, 2.897, 10.076], [4.959, 3.397, 7.924], [0.816, 10.167, 12.405], [9.508, 3.203, 11.554], [3.728, 3.622, 5.548], [8.817, 10.15, 6.244], [9.662, 0.844, 5.513], [1.021, 2.878, 5.382], [1.15, 9.013, 8.543], [5.341, 2.693, 12.425], [6.248, 6.5, 9.383], [2.187, 6.271, 8.036], [0.256, 4.215, 11.916], [3.883, 2.18, 11.827], [5.723, 0.973, 8.323], [9.51, 8.329, 9.9], [2.613, 10.045, 10.501], [6.803, 7.678, 8.395], [1.872, 5.429, 5.569], [10.202, 9.527, 9.027], [5.679, 7.827, 7.226], [0.179, 1.804, 15.702], [5.149, 3.364, 6.296], [10.038, 2.383, 5.902], [9.385, 9.998, 7.746], [8.171, 4.303, 7.724], [5.798, 0.552, 6.741], [4.072, 2.088, 10.198], [9.48, 3.697, 8.472], [8.848, 3.365, 5.362], [9.851, 1.746, 12.146], [4.233, 8.568, 7.031], [8.109, 8.675, 10.682], [9.286, 3.146, 9.958], [7.244, 10.468, 6.361], [8.555, 5.945, 5.592], [9.135, 7.288, 6.311], [2.732, 3.262, 12.224], [5.292, 2.331, 9.123], [8.223, 7.359, 7.67], [0.26, 7.228, 6.489], [1.817, 6.752, 6.524], [8.934, 8.699, 5.51], [10.008, 0.235, 11.617], [0.898, -0.37, 23.387], [5.209, 3.122, 19.655], [3.492, 1.38, 22.302], [10.45, 6.643, 19.709], [8.74, 4.88, 22.279], [3.751, 1.38, 20.165], [2.376, 3.129, 22.007], [3.286, 2.59, 15.287], [7.621, 3.131, 21.994], [2.551, 1.425, 18.569], [4.863, 1.384, 23.776], [7.305, 8.374, 23.812], [6.157, -0.372, 23.398], [9.021, 8.365, 20.152], [3.493, 4.882, 22.3], [7.768, 1.29, 18.356], [8.738, 8.38, 22.278], [2.049, 1.378, 23.824], [0.053, 8.449, 16.356], [9.099, 3.208, 18.041], [3.768, 8.404, 20.07], [6.157, 3.13, 23.396], [10.107, 1.38, 23.754], [0.902, 3.127, 23.389], [1.018, 8.474, 19.912], [3.85, -0.23, 18.08], [6.619, -0.428, 18.191], [4.902, -0.364, 21.817], [4.903, 6.63, 21.816], [7.306, 4.88, 23.81], [2.048, 4.88, 23.816], [1.366, 3.098, 17.997], [7.622, 6.629, 21.992], [10.149, -0.367, 21.798], [9.19, -0.401, 18.203], [9.01, 1.421, 20.07], [10.15, 6.634, 21.799], [6.267, 1.4, 19.859], [3.38, 0.796, 12.538], [6.159, 6.627, 23.394], [7.775, 4.933, 18.406], [7.305, 1.381, 23.812], [0.901, 6.631, 23.387], [6.965, 2.989, 14.864], [3.49, 8.383, 22.299], [4.861, 8.383, 23.771], [6.555, 3.108, 17.904], [2.047, 8.38, 23.82], [2.485, 8.384, 18.439], [9.002, 4.864, 20.099], [5.193, -0.379, 19.676], [3.971, 6.532, 18.191], [10.108, 4.881, 23.754], [4.862, 4.882, 23.776], [1.335, -0.236, 18.054], [5.244, 6.613, 19.733], [1.438, 6.646, 18.344], [2.523, 4.91, 18.469], [6.296, 8.391, 19.998], [10.382, 3.149, 19.642], [8.739, 1.381, 22.279], [10.453, -0.323, 19.732], [2.374, -0.368, 22.004], [10.15, 3.128, 21.801], [8.204, 1.076, 16.397], [2.377, 6.634, 22.006], [4.9, 3.135, 21.816], [1.022, 4.806, 19.902], [10.106, 8.386, 23.753], [7.621, -0.371, 22.001], [6.322, 4.817, 19.869], [7.775, 8.37, 18.522], [-0.005, -0.21, 16.015], [9.176, 6.615, 18.151], [8.029, 5.229, 16.296], [9.309, 6.484, 15.431], [8.828, 2.976, 15.799], [2.845, 8.157, 16.476], [5.106, 4.802, 15.55], [3.813, -0.656, 15.771], [5.213, 2.853, 15.674], [5.232, 8.284, 15.322], [3.788, 4.834, 20.131], [4.094, 6.562, 16.034], [1.888, -0.092, 15.28], [6.383, -0.6, 13.334], [0.023, 6.939, 14.203], [2.506, 5.139, 16.423], [5.298, 0.833, 15.647], [7.848, 7.266, 14.235], [9.156, -0.588, 14.461], [1.069, 1.446, 19.95], [7.929, 8.433, 16.419], [10.213, 4.414, 15.162], [7.141, -1.264, 14.816], [3.899, 3.018, 18.089], [1.486, 3.499, 15.73], [6.642, 6.665, 18.218]]}, "run_times": ["melt and quench of 2 cells with the learned potential PET-MAD, 64 runs (170 atoms): 2,720 to 5,560 s each on 4 vCPUs (AMD EPYC, Intel Xeon).", "r²SCAN relaxation, 128 runs (170 atoms): 458 to 3,159 s each on 16 vCPUs (AMD EPYC, Intel Xeon).", "HSE06 single point, 4 runs (170 atoms): 828 to 1,350 s each on 16 vCPUs (AMD EPYC, Intel Xeon)."]}